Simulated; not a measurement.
{"formula": "MnF2", "space_group": "P4_2/mnm", "property": "the elastic constants, and the bulk, shear and Young's moduli", "method": {"name": "small strains, starting from the crystal as relaxed in r²SCAN+D3", "program": "our DFT code", "run_in": "r²SCAN+D3", "as_run": ["Our DFT code strained the relaxed crystal, in r²SCAN+D3."], "in_general": "The cell is strained slightly along each independent direction, its atoms are relaxed, and the elastic constants are read from the stresses, in the ground state's own method and magnetic order. The moduli are Hill's means for a dense polycrystal at 0 K. They say how a perfect crystal gives at first, and nothing of when it yields or breaks. Our DFT code, VASP or ABINIT gives the forces and stresses, and our own scripts fit the constants to them. Outside our DFT code they also relax the atoms, and they correct VASP's stress for its cutoff."}, "notes": ["Our DFT code strained the relaxed crystal, in r²SCAN+D3."], "caution": "Some of these results are doubtful; see the notes after them.", "values": {"bulk_modulus_in_GPa": 99, "shear_modulus_in_GPa": 28, "Young's_modulus_in_GPa": 76}, "structure": {"cell": {"a": 4.851, "c": 3.287}, "sites": [["Mn", "2a", 0, 0, 0], ["F", "4f", 0.3037, 0.3037, 0]], "relaxed_in": "r²SCAN+D3", "starting_structure": "a measured one from the Crystallography Open Database"}, "notes_on_the_results": {"notes": ["Elastic constants in GPa (atoms relaxed under strains of about 1%, x along a and y in the plane of a and b): C₁₁ = 109, C₁₂ = 93.4, C₁₃ = 82.0, C₃₃ = 172, C₄₄ = 28.1, C₆₆ = 74.4.", "A polycrystal, by Hill's mean: bulk modulus 99.1 GPa, shear modulus 27.8 GPa, Young's modulus 76.3 GPa, Poisson's ratio 0.37. The crystal is so anisotropic that the mean is only a rough guide, since Reuss's and Voigt's bounds put the shear modulus between 20.7 and 34.9 GPa."], "on_the_method": {"caveats": ["D3's coefficients change steeply with this crystal's size, which may have given it a false cell, energy, modulus or magnetic order."]}}, "run_times": {"this_calculation": ["Our DFT code, r²SCAN+D3 relaxation in a fixed cell for the elastic constants, 2 runs (6 atoms, 216 k-points, spin-polarised, 5 steps): 21 to 22 s each on 16 vCPUs (Intel Xeon).", "Our DFT code, r²SCAN+D3 relaxation in a fixed cell for the elastic constants, 3 runs (6 atoms, 216 k-points, spin-polarised): from 13 s (1 step) to 39 s (4 steps) on 4 vCPUs (Intel Xeon), summing to 78 s.", "Together these used 17 vCPU-minutes."]}}